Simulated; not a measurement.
{"formula": "Ni2Rh3Pt8", "space_group": "P-1", "property": "plasma frequency and Fermi velocity", "method": {"name": "r²SCAN", "program": "The DFT code and BoltzTraP2 26.3.1", "known_error": "In our tests on 28 metals, its plasma frequencies missed the measured ones by 13% in the median and were mostly too high, most of all in the magnets Fe and FeSn, at 1.7 and 2.6 times the measured."}, "notes": ["BoltzTraP2 interpolated the bands from 13106 irreducible k-points. The sums over the Fermi surface are at 300 K, without spin–orbit coupling. The plasma frequency is Drude's, unscreened. All electrons are taken to have one mean free path λ, which isn't calculated. Correlations that make electrons heavier are left out.", "These are the figures of the magnetic order that is given, and can change much with that order.", "The remaining notes are on the crystal's structure and ground state.", "The magnetic orders were compared without spin–orbit coupling, which is strong on Rh, and can change which is lowest.", "r²SCAN can give a metal moments that are too large, or that the real one lacks, and can choose the wrong order."], "caution": "Some of these results are doubtful; see the notes after them.", "values": {"plasma_frequency_eV": 4.18, "rms_fermi_velocity_1e5_m_per_s": 2.8, "resistivity_times_mean_free_path_1e-16_ohm_m2": 8.91, "lowest_plasma_frequency_eV": 3.82, "highest_plasma_frequency_eV": 4.42, "resistivity_times_mean_free_path_along_best_axis_1e-16_ohm_m2": 8.02, "resistivity_times_mean_free_path_along_worst_axis_1e-16_ohm_m2": 10.2, "spin_polarisation_of_current_percent": -14}, "structure": {"cell": {"a": 4.725, "b": 6.114, "c": 7.216, "alpha": 94.73, "beta": 109, "gamma": 104.94}, "sites": [["Ni", "2i", 0.3861, 0.7697, 0.924], ["Rh", "1a", 0, 0, 0], ["Rh", "2i", 0.309, 0.6143, 0.5417], ["Pt", "2i", 0.0726, 0.158, 0.3818], ["Pt", "2i", 0.1571, 0.309, 0.773], ["Pt", "2i", 0.2327, 0.4595, 0.1523], ["Pt", "2i", 0.4577, 0.9281, 0.2962]], "relaxed_in": "r²SCAN", "starting_structure": "a calculated one from the Alexandria database"}, "ground_state": {"method": "r²SCAN", "program": "dft", "energy_above_hull_meV_per_atom": 29, "magnetic_order": "ferromagnetic"}, "notes_on_the_results": {"notes": ["The plasma frequency is 4.42 eV at 2° from [110], 4.28 at 10° from [1−1−1] and 3.82 at 4° from [101], with a root mean square of 4.18.", "The resistivity times λ is 8.02 × 10⁻¹⁶ Ω m² at 8° from [110], 8.79 at 13° from [1−1−1] and 10.2 at 5° from [101], with a harmonic mean of 8.91.", "The mean plasma frequency is 2.75 eV for the majority spin and 3.15 eV for the minority spin, which add in squares. In these sums the two spins have 0.54 and 0.68 states per eV and atom, with root-mean-square velocities of 2.77 and 2.83 × 10⁵ m/s. With one relaxation time, the current's spin polarisation is 14%, in favour of the minority spin.", "These figures aren't quite converged: between the two densest k-meshes that were used, the lowest, the middle and the highest plasma frequency differ by 0.15, 0.22 and 0.18 eV, and their root mean square by 4%."]}, "run_times": {"this_property": ["r²SCAN single point with band energies, 64 runs (13 atoms, 528 k-points, spin-polarised): from 63 s (bands at 345 k-points) to 4.1 min (bands at 336 k-points) on 16 vCPUs, summing to 2.7 h.", "BoltzTraP2, band interpolation and Boltzmann transport, 3 runs (13 atoms): from 7 s (25 bands, 212 irreducible k-points) to 19 s (26 bands, 1,542 irreducible k-points) on 4 vCPUs (AMD EPYC), summing to 36 s.", "BoltzTraP2, band interpolation and Boltzmann transport, 2 runs (13 atoms, 26 bands): 62 s (4,706 irreducible k-points) and 8.1 min (13,106 irreducible k-points) on 32 vCPUs.", "Together these used 48 vCPU-hours."]}}